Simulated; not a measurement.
{"formula": "Fe5Ge3", "space_group": "C2/c", "property": "magnetocrystalline anisotropy and orbital moments", "method": {"name": "r²SCAN with spin–orbit coupling, in the projected form, by second variation, summed by tetrahedra, without the spins' canting", "program": "dft", "known_error": "On 20 ferromagnetic metals in our tests, given their measured structures and orders, it had the measured easy direction for 16 and the anisotropy constant within a factor of two for 10, but another order can reverse its sign. r²SCAN has no unique form for spins that can tilt. On 60 random magnets with small cells, in the DFT code but with smearing, older PAW data and coarser k-meshes, the spin–orbit part in its multicollinear form, which we trust less, differed from the projected form's by a median of 21%, and had the other sign for 6."}, "notes": ["The anisotropy field is 2K/M, the magnetic hardness is √(K/μ₀M²), and the bound on the energy product is for a coercivity as large as that field.", "The anisotropy is for 0 K, and includes the dipolar energy. We haven't tested the orbital moments against measurements.", "An element's sites are numbered as they come in the structure.", "The remaining notes are on the crystal's structure and ground state.", "r²SCAN puts the magnetic metals Cr, Fe and Co too low in energy beside many of their compounds, so one that has been made can seem unstable, most of all where that element is among its competing phases.", "r²SCAN can give a metal moments that are too large, or that the real one lacks, and can choose the wrong order."], "caution": "The crystal's structure or ground state is in some doubt; see the notes after the results.", "structure": {"cell": {"a": 10.78, "b": 6.905, "c": 6.425, "beta": 119.07}, "sites": [["Fe", "4c", 0.25, 0.25, 0], ["Fe", "8f", 0.0886, 0.2316, 0.1744], ["Fe", "8f", 0.1763, 0.0929, 0.5856], ["Ge", "4e", 0, 0.8925, 0.25], ["Ge", "8f", 0.1378, 0.4399, 0.548]], "relaxed_in": "r²SCAN", "starting_structure": "a guess, made by putting other elements into another crystal's structure, and relaxing or resizing it with learned potentials"}, "values": {"anisotropy_constant_MJ_per_m3": 0.23, "anisotropy_energy_meV_per_magnetic_atom": 0.03, "easy_axis": "[0.45 0 1]", "hard_axis": "b", "direction_is_clear_of_the_k_point_error": true, "anisotropy_field_T": 0.42, "magnetic_hardness_parameter": 0.39, "bound_on_the_energy_product_kJ_per_m3": 319, "spin_magnetisation_T": 1.37, "orbital_moments_μB": {"spins along [0.45 0 1]": {"Fe1": 0.059, "Fe2": 0.056, "Fe3": 0.061, "Ge2": -0.002}, "spins along [4 0 −3]": {"Fe1": 0.055, "Fe2": 0.052, "Fe3": 0.063, "Ge2": -0.003}}}, "measured": ["Measured on Fe5Ge3 (hexagonal, P63/mmc): magnetic anisotropy constant -0.5 MJ/m³ (298 K, K1).", "Measured on Fe5Ge3 (hexagonal, P63/mmc): magnetic anisotropy constant -0.85 MJ/m³ (77 K, K1).", "Measured on Fe5Ge3 (B8_2, P63/mmc): saturation moment per atom 1 μB (0 K)."], "ground_state": {"method": "r²SCAN", "program": "dft", "energy_above_hull_meV_per_atom": 60, "magnetic_order": "ferromagnetic"}, "notes_on_the_results": {"notes": ["Spin–orbit coupling is added to the collinear state by second variation. In r²SCAN the spin moments within atomic spheres are Fe1 2.67, Fe2 2.61, Fe3 2.53, Ge1 −0.11, Ge2 −0.08 μB.", "The easiest direction is [0.45 0 1]. Spins along [4 0 −3] cost 0.0302 meV per magnetic atom more, and along b, the hardest, 0.0363. The barrier between the first two is K = 0.231 MJ/m³, to within about 0.012 from the k-points and how they are summed.", "In meV per magnetic atom, the energy along [4 0 −3] less that along [0.45 0 1] is made of +0.040 from spin–orbit coupling in second variation with smearing, +0.003 from removing the smearing and −0.013 from the dipolar fields between the atoms (without a sample's shape). Half the change in each element's spin–orbit energy is Fe +0.045, Ge −0.006. That splits what two elements cause together equally between them, and would add up to the first part if second order were exact.", "Orbital moments are means over a site's atoms, projected on orthogonalised (Löwdin) atomic orbitals, in second variation, and positive where parallel to the atom's spin.", "The dipolar part is summed over the spin density of the run without spin–orbit coupling. It leaves out each atom's field on itself, taking an atom to be all the points that lie nearest to it.", "In its projected form, r²SCAN sees the spin density only along the direction that is being tested, so a tilt of the spins away from that direction has no exchange field. Symmetry lets the spins cant when they lie along some of these directions. The projected form leaves out the energy of that canting, which can exceed the whole anisotropy, and reverse its sign.", "The finest k-mesh has 1,728 points. The directions' energies are summed on it by tetrahedra, which have no smearing but converge more slowly with the k-mesh. The density, the spin and orbital moments and the elements' shares have a Gaussian smearing of 0.1 eV. The PAW data and the cutoff, of 561 eV, are the defaults of the DFT code.", "The remaining notes are on the crystal's structure and ground state.", "Learned potentials relaxed some other structures of this formula and put them higher, and DFT didn't calculate them, so one may still be lower."]}, "run_times": {"this_property": ["r²SCAN single point (16 atoms, 6×6×6 k-mesh, spin-polarised): 87 s on 8 vCPUs (Intel Xeon).", "NumPy and SciPy, dipolar sum over the spin density: 10 s on 8 vCPUs (Intel Xeon).", "r²SCAN single point with force-theorem magnetic anisotropy, continued from the converged state (16 atoms, 6×6×6 k-mesh, 12×12×12 k-mesh for the non-self-consistent bands, spin-polarised): 21 min on 8 vCPUs (Intel Xeon).", "Together these used 3.0 vCPU-hours."]}}